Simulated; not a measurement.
{"formula": "Mg2InMoO6", "space_group": "P1", "property": "magnetic ground state among collinear orders", "method": {"name": "r²SCAN+U (U = 2.7 eV on Mo)", "program": "dft", "known_error": "On oxides and halides with a U in our tests, it told rightly whether a magnet has a net moment or is an antiferromagnet in 158 of 184, missed measured ordered moments by 0.3 μB on average, and gave an order to 10 of 11 that really have none. Its competing phases and elements may have used any of our builds. Put on one zero, their energies agreed within 0.13 meV per atom in nine of ten, but about one magnetic run in fifty ended in another state."}, "notes": ["The moments are spins alone, and a site's is that within a sphere whose radius is about 0.4 of its atom's shortest bond. That holds only a third to three quarters of a 4d or 5d ion's spin.", "A label such as O4 counts that element's sites, in the structure's order.", "The gap in r²SCAN+U may be too narrow, but a U on Mo or W can also open a gap in a crystal that is really a metal.", "A U can give moments to a compound with one d electron that really has none, as it does the metal SrVO₃, and VO₂, whose ions really pair."], "caution": "Some of these results are doubtful; see the notes after them.", "structure": {"cell": {"a": 5.193, "b": 5.217, "c": 5.573, "alpha": 62.16, "beta": 62.44, "gamma": 61.05}, "sites": [["Mg", "1a", 0, 0, 0], ["Mg", "1a", 0.4959, 0.5137, 0.4991], ["In", "1a", 0.7908, 0.7902, 0.6421], ["Mo", "1a", 0.2921, 0.3075, 0.1163], ["O", "1a", 0.1065, 0.3854, 0.8291], ["O", "1a", 0.1885, 0.9239, 0.3112], ["O", "1a", 0.3777, 0.7005, 0.8191], ["O", "1a", 0.5509, 0.2212, 0.3038], ["O", "1a", 0.6816, 0.1151, 0.8225], ["O", "1a", 0.905, 0.5872, 0.3026]], "relaxed_in": "r²SCAN+U (U = 2.7 eV on Mo)", "starting_structure": "a calculated one from the Alexandria database"}, "values": {"magnetic_order": "ferromagnetic", "kind_of_order_is_decided_in_this_method": true, "net_moment_μB_per_formula_unit": 1.0, "magnetisation_T": 0.1, "site_moments_μB": {"Mo": 0.5, "O4": -0.04, "O6": 0.03}, "list_of_orders": [{"order": "parallel spins", "energy_meV_per_magnetic_atom": 0}, {"order": "spins opposed in half of the Mo–Mo pairs at 5.19 Å, half at 5.22 Å and 1/6 at 5.58 Å", "energy_meV_per_magnetic_atom": 0.9}, {"order": "spins opposed in all of the Mo–Mo pairs at 5.19 Å, all at 5.22 Å and 1/3 at 5.58 Å", "energy_meV_per_magnetic_atom": 1.9}, {"order": "spins opposed in none of the Mo–Mo pairs at 5.19 Å, none at 5.22 Å and all at 5.58 Å", "energy_meV_per_magnetic_atom": 2.2}]}, "ground_state": {"method": "r²SCAN+U", "program": "dft", "energy_above_hull_meV_per_atom": 52}, "notes_on_the_results": {"notes": ["By their coarse meshes of k-points, the list's energies can be several meV off.", "This is the lowest state found from ten collinear starts. The list's distances and energies, per Mo, are from rougher runs with fewer k-points, on the structure relaxed from parallel spins. With the full k-points, and relaxed only where that promised a gain, the best other state of short period (spins opposed in all of the pairs at 5.19 Å, all at 5.22 Å and 1/3 at 5.58 Å) lies 1.9 meV per Mo higher. An order that turns over less often, as with two layers up and two down, or unevenly, as with one spin in four, lies closer to parallel spins, at +0.9 meV per Mo with the full k-points, but isn't counted as the best other state. The list leaves out further states, from +2.4 up.", "The electrons with a U may settle in several states, and this is the lowest that a search found in this cell."]}}